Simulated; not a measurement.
{"formula": "Al4GeO8", "space_group": "C2/m", "property": "point defect", "of": {"defect": "Ge on Al's site", "site": ["Al", "4i", 0.2396, 0, 0.6357]}, "method": {"name": "HSE06 supercell at one k-point, with the atoms held where r²SCAN left them after a search in PBEsol, and corrected for its size", "program": "VASP 6.6.1, with our DFT code for the band gap and the permittivities, and pydefect 0.10.1 for the correction"}, "notes": ["Charges from +1 to −1 were calculated, in a supercell of 104 atoms whose images lie 10.8 Å apart. There, at one mean-value k-point, away from Γ, VASP relaxed twelve defect structures with PBEsol, and then, with r²SCAN, the best at each charge that the defect held. A relaxation stops, often at its first step in the second functional, once it is predicted to gain under 4 meV more in the first or 8 meV in the second, and that gain is counted. One that runs out of steps may have up to 50 meV left. The size correction (after Kumagai and Oba) uses a static permittivity of 7.5 to 9.0 by axis. Of two sites it is on the one that is lowest at a charge of +1, by 0.13 eV in PBEsol. Its other charges were started only there, and on another site its levels may differ.", "Only the nearest neighbours are listed, so longer bonds may be left out.", "The remaining notes are on the crystal's structure and ground state.", "The gap in r²SCAN is typically 20 to 30% too narrow, by our tests."], "caution": "Some of these results are doubtful; see the notes after them.", "structure": {"cell": {"a": 11.731, "b": 2.911, "c": 9.144, "beta": 124.61}, "sites": [["Al", "4i", 0.2396, 0, 0.6357], ["Al", "4i", 0.4622, 0, 0.2856], ["Ge", "2a", 0, 0, 0], ["O", "4i", 0.1072, 0, 0.69], ["O", "4i", 0.1651, 0, 0.2205], ["O", "4i", 0.3557, 0, 0.5403], ["O", "4i", 0.4386, 0, 0.0773]], "relaxed_in": "r²SCAN", "starting_structure": "a calculated one, made by putting other elements into a structure from the Materials Project or the Crystallography Open Database and relaxing it with the learned potential PET-OMat"}, "values": {"host_band_gap_eV": 5.95, "stable_charges": [1, -1], "transition_levels": [{"charges": "+1/-1", "above_valence_band_eV": 4.92, "below_conduction_band_eV": 1.02}]}, "ground_state": {"method": "r²SCAN", "program": "our DFT code", "energy_above_hull_meV_per_atom": 16, "magnetic_order": "none"}, "notes_on_the_results": {"notes": ["VASP then ran HSE06 on three of the defect's structures and on the perfect cell, with the atoms held. Those are the states that were stable in r²SCAN or might become so, and the hybrid hasn't tested any other charge. The valence-band top is the perfect cell's highest level, moved by r²SCAN's step from its k-point to the true top, and the gap of 5.9 eV is HSE06's by our DFT code.", "As the Fermi level rises through the gap, the defect's charge goes from +1 to −1. (+1/−1) lies 4.92 eV above the valence-band top and 1.02 eV below the conduction-band bottom. It takes more than one electron at once (negative U), and there the charge 0 lies 0.18 eV higher.", "Counting from the valence-band top, the study from r²SCAN's energies, in the same gap, has (+1/−1) at 4.97 eV.", "At a charge of +1, it has 6 O at 1.84 to 1.97 Å, where Al had 6 O at 1.85 to 1.99 Å. At a charge of −1, it has 6 O at 1.99 to 2.38 Å, where Al had 6 O at 1.85 to 1.99 Å.", "HSE06 often makes so wide a gap too narrow, by a few tenths of an eV or, in the widest, by over 2 eV, so levels may lie further from one edge or both than is given, and one just inside the true gap may be missed."], "on_the_method": {"known_error": "This sort of defect wasn't checked systematically, but donors' levels deeper than 0.1 eV were 0.3 eV from measured ones on average, and anion vacancies' 0.5 eV."}}, "run_times": {"this_property": ["Our DFT code, r²SCAN single point (13 atoms, 80 k-points): 5 s on 4 vCPUs (Intel Xeon).", "Our DFT code, HSE06 single point with band energies (13 atoms, 48 k-points, bands at 1 k-point): 23 s on 16 vCPUs (Intel Xeon).", "Our DFT code, r²SCAN single point with band energies (13 atoms, 144 k-points, bands at 4 k-points): 9 s on 4 vCPUs (Intel Xeon Platinum 8488C).", "Our DFT code, r²SCAN DFPT Γ-point phonons, permittivity and Born charges with their ground state (13 atoms, 80 k-points, further k-points of its own for the field's response): 13 s on 16 vCPUs (AMD EPYC).", "pydefect, finite-size charge corrections, 13 runs: 1 to 3 s each on 4 vCPUs, summing to 29 s.", "Its runs, timed or not, include those on the perfect crystal, and the semilocal search for the defect's structures."]}}